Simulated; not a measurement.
{"formula": "Sn", "space_group": "I4_1/amd", "property": "dilute substitutional solute", "of": {"solute": "Nb"}, "method": {"name": "r²SCAN supercell, relaxed in a fixed cell and corrected for its strain", "program": "dft", "known_error": "In pure non-magnetic metals, plain r²SCAN missed 22 measured heats of solution by 0.13 eV on average and up to 0.5, 32 changes of volume by 0.6 Å³ and up to 3.8, with transition metals' the worst, and 18 bindings with a vacancy by 0.07 eV and up to 0.2, and all three heats at saturation were 0.3 to 0.7 eV too high."}, "notes": ["One atom of Nb took the place of one of Sn in a supercell of 48 atoms that repeats every 11.8 Å, and the atoms were relaxed in the fixed cell.", "No site between the atoms was calculated. Each relaxation kept its starting symmetry, so a lower form with less would have been missed. Zero-point motion and the entropy of vibrations are left out.", "The values leave out spin–orbit coupling.", "The remaining notes are on the crystal's structure and ground state.", "A real form can lie above another if it is made at high pressure or temperature. DFT can also misrank two forms, as r²SCAN puts rutile above anatase, and hcp Co above bcc.", "r²SCAN puts grey tin, the reference for Sn, about 0.1 eV per atom too far below white tin, the metal (against the real difference in Mehl et al., arXiv:2010.07168). So a metal's formation energy can be about 0.1 eV too high for each Sn atom, as our fit to measured intermetallics also finds, with a wide scatter. That changes its energy above the hull only where elemental Sn is a competing phase."], "caution": "Some of these results are doubtful; see the notes after them.", "structure": {"origin_choice": 2, "cell": {"a": 5.881, "c": 3.19}, "sites": [["Sn", "4a", 0, 0.75, 0.125]], "relaxed_in": "r²SCAN", "starting_structure": "a measured one from the Crystallography Open Database"}, "values": {"replaces": "Sn", "heat_of_solution_from_its_element_eV": 1.51, "the_same_with_the_replaced_atom_put_in_its_reference_form_eV": 1.38, "heat_of_solution_at_saturation_eV": null, "change_of_volume_Å3_per_solute_atom": -6.1, "solute_moment_μB": 1.0, "strongest_binding_with_a_neighbouring_vacancy_eV": -0.16}, "ground_state": {"method": "r²SCAN", "program": "dft", "energy_above_hull_meV_per_atom": 126, "magnetic_order": "none"}, "notes_on_the_results": {"notes": ["Its heat of solution is 1.38 eV, counted from bcc Nb (space group Im-3m). At saturation the heat is 1.72 eV, with a chemical potential, counted from the element at 0 K, of −0.34 eV for Nb, in equilibrium with solid NbSn₂ from the Materials Project. The higher that is, the less dissolves. The heats in these notes put the replaced atom in its element's reference form, which by this method lies 126 meV per atom below the host. That lowers them by as much, or by more where a compound sets one. The heat at saturation isn't settled for this form of the host, and is only for information.", "Relaxing moves the nearest atoms: 6 Sn by 0.18 Å inwards on average. By the cell's stress and the host's bulk modulus, each atom of Nb would shrink the crystal by 6.1 Å³, or 22% of a mean atom's volume. The Nb has a moment of 0.96 μB. A real solute's may fluctuate or be screened, which this calculation can't show, and its size and heat depend on it. The cell has a net moment of 1.28 μB, along the solute's.", "Its binding energy with a vacancy of Sn at 3.19 Å is −0.16 eV, so they repel. There the Nb moves 0.25 Å away from the empty site. With other neighbours it is −0.22 eV for Sn at 3.05 Å. Each is counted from the solute and the vacancy in cells of their own, with every cell corrected for its strain.", "With the vacancy, the cell has a net moment of 1.2 μB, which the real crystal may lack, and the binding energy is that of this magnetic state.", "The remaining notes are on the crystal's structure and ground state.", "Another structure of this formula, a measured one (COD 9008568) in space group Fd-3m, lies 126 meV per atom below the crystal."]}, "run_times": {"this_property": ["Choice of a supercell: 3 s on 16 vCPUs (Intel Xeon).", "r²SCAN single point, 3 runs (2 atoms, 3,000 k-points): 8 s each on 4 vCPUs (AMD EPYC), summing to 24 s.", "r²SCAN single point, 7 runs: from 53 s (47 atoms, 16 k-points, spin-polarised) to 4.0 min (47 atoms, 5×5×5 k-mesh, spin-polarised) on 16 vCPUs (AMD EPYC), summing to 15 min.", "r²SCAN relaxation in a fixed cell, 10 runs (16 k-points): from 36 s (47 atoms, 4 steps) to 2.1 min (47 atoms, 10 steps) on 16 vCPUs (AMD EPYC), summing to 11 min.", "Together these used 7.1 vCPU-hours.", "Its runs, timed or not, include those on the perfect crystal, but not any shared ones behind its elements' energies and its competing phases."]}}